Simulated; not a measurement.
{"series": "The Σ75 (7-51)[11-2] symmetric tilt boundary in fcc crystals", "what_changes": "the crystal", "about": "These values are gathered from the members' own records, and the series may have further members that aren't given here. A pair of members is compared in the methods that have both. The methods disagree on it if two put it in opposite orders, each by more than any stated margin, and it's otherwise too close to tell if one is within that margin. Signs are counted likewise. A percentage is null where the mean size is within the margin. Agreement between methods doesn't show that they're right.", "quantities": [{"quantity": "the boundary's energy, in J/m²", "methods_and_checks": [{"for": ["Ag", "Al", "Au", "Cu", "Ir", "Rh"], "about": "DFT at 0 K in the DFT code, on the lowest form that a search with potentials found, but for any that was set aside. r²SCAN relaxed it, and PBEsol and RPBE are single points, scaled to their own bulk volumes. The parted faces keep the boundary's repeat, with no larger reconstruction, and may keep part of the boundary. This sort missed its lab check, of clean boundaries in metals. The median of three of our higher-energy boundaries stood for a polycrystal. The energies were measured hot, and ours are at 0 K. Works of separation are unchecked."}, {"for": ["Co", "Ni", "Pd", "Pt"], "about": "DFT at 0 K in the DFT code, on the lowest form that a search with potentials found, but for any that was set aside. The parted faces keep the boundary's repeat, with no larger reconstruction, and may keep part of the boundary. This sort missed its lab check, of clean boundaries in metals. The median of three of our higher-energy boundaries stood for a polycrystal. The energies were measured hot, and ours are at 0 K. Works of separation are unchecked."}], "members": [{"member": "Ag", "note": "Few or none of the search's random starts led straight to this form, so a lower one may well exist.", "r²SCAN": 0.413, "PBEsol": 0.488, "RPBE": 0.328}, {"member": "Al", "r²SCAN": 0.56, "PBEsol": 0.456, "RPBE": 0.412}, {"member": "Au", "note": "Few or none of the search's random starts led straight to this form, so a lower one may well exist. With all its atoms free, the cleaved cell's thin grains or its second boundary changed, and r²SCAN's work of separation was 1.59 J/m². So the half of it around that boundary was held, which can leave the work a few per cent high. The grains are distorted even in their middles (an atom's neighbours lie up to 0.30 Å from their places), so the two boundaries interact. 77% of the cell's atoms fit neither grain, so this is a wide layer, perhaps of another phase, whose energy needn't be a sharp boundary's and may depend on the cell.", "r²SCAN": 0.351, "PBEsol": 0.457, "RPBE": 0.296}, {"member": "Co"}, {"member": "Cu", "r²SCAN": 0.715, "PBEsol": 0.738, "RPBE": 0.577}, {"member": "Ir", "r²SCAN": 1.757, "PBEsol": 1.886, "RPBE": 1.592}, {"member": "Ni"}, {"member": "Pd"}, {"member": "Pt"}, {"member": "Rh", "r²SCAN": 1.392, "PBEsol": 1.507, "RPBE": 1.237}]}, {"quantity": "the work of separation, in J/m²", "methods_and_checks": [{"for": ["Ag", "Al", "Au", "Cu", "Ir", "Rh"], "about": "DFT at 0 K in the DFT code, on the lowest form that a search with potentials found, but for any that was set aside. r²SCAN relaxed it, and PBEsol and RPBE are single points, scaled to their own bulk volumes. The parted faces keep the boundary's repeat, with no larger reconstruction, and may keep part of the boundary. This sort missed its lab check, of clean boundaries in metals. The median of three of our higher-energy boundaries stood for a polycrystal. The energies were measured hot, and ours are at 0 K. Works of separation are unchecked."}, {"for": ["Co", "Ni", "Pd", "Pt"], "about": "DFT at 0 K in the DFT code, on the lowest form that a search with potentials found, but for any that was set aside. The parted faces keep the boundary's repeat, with no larger reconstruction, and may keep part of the boundary. This sort missed its lab check, of clean boundaries in metals. The median of three of our higher-energy boundaries stood for a polycrystal. The energies were measured hot, and ours are at 0 K. Works of separation are unchecked."}], "members": [{"member": "Ag", "note": "Few or none of the search's random starts led straight to this form, so a lower one may well exist.", "r²SCAN": 1.78, "PBEsol": 1.95, "RPBE": 1.04}, {"member": "Al", "r²SCAN": 1.74, "PBEsol": 1.93, "RPBE": 1.46}, {"member": "Au", "note": "Few or none of the search's random starts led straight to this form, so a lower one may well exist. With all its atoms free, the cleaved cell's thin grains or its second boundary changed, and r²SCAN's work of separation was 1.59 J/m². So the half of it around that boundary was held, which can leave the work a few per cent high. The grains are distorted even in their middles (an atom's neighbours lie up to 0.30 Å from their places), so the two boundaries interact. 77% of the cell's atoms fit neither grain, so this is a wide layer, perhaps of another phase, whose energy needn't be a sharp boundary's and may depend on the cell.", "r²SCAN": 1.87, "PBEsol": 2.1, "RPBE": 1.1}, {"member": "Co"}, {"member": "Cu", "r²SCAN": 3.1, "PBEsol": 3.27, "RPBE": 2.19}, {"member": "Ir", "r²SCAN": 4.67, "PBEsol": 4.98, "RPBE": 3.8}, {"member": "Ni"}, {"member": "Pd"}, {"member": "Pt"}, {"member": "Rh", "r²SCAN": 4.09, "PBEsol": 4.48, "RPBE": 3.24}]}, {"quantity": "the excess volume, in Å³/Å²", "methods_and_checks": [{"for": ["Ag", "Al", "Au", "Cu", "Ir", "Rh"], "about": "DFT at 0 K in the DFT code, on the lowest form that a search with potentials found, but for any that was set aside. r²SCAN relaxed it, and PBEsol and RPBE are single points, scaled to their own bulk volumes. The parted faces keep the boundary's repeat, with no larger reconstruction, and may keep part of the boundary. This sort missed its lab check, of clean boundaries in metals. The median of three of our higher-energy boundaries stood for a polycrystal. The energies were measured hot, and ours are at 0 K. Works of separation are unchecked."}, {"for": ["Co", "Ni", "Pd", "Pt"], "about": "DFT at 0 K in the DFT code, on the lowest form that a search with potentials found, but for any that was set aside. The parted faces keep the boundary's repeat, with no larger reconstruction, and may keep part of the boundary. This sort missed its lab check, of clean boundaries in metals. The median of three of our higher-energy boundaries stood for a polycrystal. The energies were measured hot, and ours are at 0 K. Works of separation are unchecked."}], "members": [{"member": "Ag", "note": "Few or none of the search's random starts led straight to this form, so a lower one may well exist.", "r²SCAN": 0.27}, {"member": "Al", "r²SCAN": 0.31}, {"member": "Au", "note": "Few or none of the search's random starts led straight to this form, so a lower one may well exist. With all its atoms free, the cleaved cell's thin grains or its second boundary changed, and r²SCAN's work of separation was 1.59 J/m². So the half of it around that boundary was held, which can leave the work a few per cent high. The grains are distorted even in their middles (an atom's neighbours lie up to 0.30 Å from their places), so the two boundaries interact. 77% of the cell's atoms fit neither grain, so this is a wide layer, perhaps of another phase, whose energy needn't be a sharp boundary's and may depend on the cell.", "r²SCAN": 0.26}, {"member": "Co"}, {"member": "Cu", "r²SCAN": 0.24}, {"member": "Ir", "r²SCAN": 0.35}, {"member": "Ni"}, {"member": "Pd"}, {"member": "Pt"}, {"member": "Rh", "r²SCAN": 0.27}]}]}